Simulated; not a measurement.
{"formula": "LaCeGeSi", "space_group": "Amm2", "property": "electric field gradients and quadrupole couplings", "method": {"name": "r²SCAN", "program": "dft", "known_error": "In our tests on 74 crystals, none a known magnet or with a U, 83 quadrupole couplings lay typically 10% from the measured ones, but small ones can be far off, and in four salts with nearly degenerate d orbitals Fe's Mössbauer splittings were mostly 1.6 to 3 times too large."}, "notes": ["The gradients are for atoms at rest. Vzz is the tensor's principal value of largest size. A coupling is the size of eQVzz/h, for the isotope's tabulated quadrupole moment Q (Stone, IAEA, INDC(NDS)-0833, 2021). A site's number counts its element's sites in the structure's order.", "Spin–orbit coupling is left out, which can move the gradients at and beside Ce. In our tests it moved some heavy elements' by next to nothing, and Bi's in Bi₂Se₃ by over half.", "The gradients are those of the magnetic state, whose order, uneven filling of the orbitals or slight distortion can give a site a gradient or an asymmetry that the structure's symmetry forbids. Where it makes a site's atoms differ, the largest is given. An NQR line leaves out the hyperfine field of that order, which would split it.", "The remaining notes are on the crystal's structure and ground state.", "r²SCAN leaves the 4f electron of trivalent Ce at the Fermi level, which can make an insulator a metal. A partly filled 4f shell has several states in r²SCAN, and a calculation can end in one that is up to 0.1 eV per atom above the lowest.", "r²SCAN can give a metal moments that are too large, or that the real one lacks, and can choose the wrong order."], "caution": "Some of these results are doubtful; see the notes after them.", "structure": {"cell": {"a": 6.687, "b": 4.549, "c": 13.481}, "sites": [["La", "2a", 0, 0, 0], ["La", "2b", 0.5, 0, 0.1019], ["Ce", "2a", 0, 0, 0.2737], ["Ce", "2b", 0.5, 0, 0.8224], ["Ge", "4c", 0.3066, 0, 0.4506], ["Si", "4c", 0.1838, 0, 0.6494]], "relaxed_in": "r²SCAN", "starting_structure": "a calculated one from the Open Quantum Materials Database"}, "values": {"sites": {"La1": {"Vzz_1e21_V_per_m2": 10.3, "asymmetry": 0.46, "Vzz_axis": "along c", "isotope": "139La", "quadrupole_coupling_size_MHz": 51.4, "highest_NQR_line_MHz": 10.8}, "La2": {"Vzz_1e21_V_per_m2": 10.7, "asymmetry": 0.36, "Vzz_axis": "along c", "isotope": "139La", "quadrupole_coupling_size_MHz": 53.3, "highest_NQR_line_MHz": 11.3}, "Ce1": {"Vzz_1e21_V_per_m2": null}, "Ce2": {"Vzz_1e21_V_per_m2": null}, "Ge": {"Vzz_1e21_V_per_m2": -10.9, "asymmetry": 0.45, "isotope": "73Ge", "quadrupole_coupling_size_MHz": 51.6, "highest_NQR_line_MHz": 8.46}, "Si": {"Vzz_1e21_V_per_m2": -3.64, "asymmetry": 0.72}}}, "ground_state": {"method": "r²SCAN", "program": "dft", "energy_above_hull_meV_per_atom": 21, "magnetic_order": "ferromagnetic", "kind_of_order_is_decided_in_this_method": false}, "notes_on_the_results": {"notes": ["In 10²¹ V/m², Vzz comes out as +1.87 (asymmetry 0.61) at Ce1 and +3.11 (asymmetry 0.43) at Ce2. That isn't given as a value, since the f shell may be partly filled, and this calculation can't be relied on for which of its orbitals are filled.", "At Ge and Si, a coarser mesh of k-points may change the gradient by up to a quarter, or by 0.04 × 10²¹ V/m² where it is small.", "The remaining notes are on the crystal's structure and ground state.", "The magnetic order is undecided, since the lowest states are too close to rank with confidence."]}, "run_times": {"this_property": ["r²SCAN single point with electric field gradients, 2 runs (16 atoms, spin-polarised): 3.8 min (216 k-points) and 21 min (540 k-points) on 16 vCPUs."]}}